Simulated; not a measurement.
{"material": "amorphous Al₆₁Si₂₃Y₁₆ oxide", "nominal_atomic_percent": {"Al": 23.33, "O": 61.76, "Si": 8.8, "Y": 6.12}, "how_its_cells_were_made": "The learned potential PET-MAD-S 1.6 cooled 6 melts of about 102 atoms (starting temperature 3800 to 4100 K) at 83 to 91 K/ps, with its pressure corrected to DFT's, to 45% of their starting temperature, and then to 300 K in a few ps. VASP, in r²SCAN+rVV10 without spin, then relaxed each glass's atoms and volume at 0 K. Springs kept the hot anions from pairing. So fast a quench leaves more disorder than a real glass has, and the composition may really crystallise or unmix.", "cell": "Number 4 of 6. One cell's values scatter about the glass's.", "atoms_in_the_cell": {"Al": 24, "O": 63, "Si": 9, "Y": 6}, "structure": {"method": "A learned potential's quench, last relaxed in r²SCAN+rVV10 by our DFT code.", "cubic_cell_side_angstrom": 10.843, "positions_angstrom": {"Al": [[9.83, 9.11, 8.49], [4.41, 9.79, 7.5], [8.26, 8.37, 0.27], [6.17, 7.14, 7.88], [6.46, 9.3, 9.58], [5.36, 4.77, 2.0], [10.14, 4.24, 6.03], [3.63, 2.33, 9.34], [2.59, 10.23, 2.18], [9.23, 1.38, 7.44], [3.69, 1.04, 5.97], [4.04, 6.54, 5.92], [1.44, 5.85, 5.44], [6.54, 1.45, 10.75], [9.48, 2.29, 4.46], [7.01, 7.93, 5.59], [5.6, 9.92, 1.64], [6.92, 5.96, 10.56], [9.35, 6.65, 7.14], [2.63, 3.36, 6.5], [6.36, 1.31, 8.18], [6.7, 1.94, 2.9], [1.25, 10.81, 7.19], [10.69, 4.74, 0.41]], "O": [[1.07, 3.98, 5.84], [5.49, 5.17, 0.31], [8.3, 8.91, 9.37], [8.1, 6.71, 0.81], [3.71, 4.09, 2.24], [10.38, 0.04, 7.89], [7.43, 9.57, 5.17], [5.41, 7.21, 4.99], [6.26, 7.31, 9.59], [9.19, 4.09, 4.51], [7.91, 2.38, 0.35], [9.43, 4.21, 1.57], [3.93, 9.97, 1.16], [9.5, 9.36, 0.88], [9.89, 2.43, 6.24], [10.13, 3.99, 9.8], [1.01, 9.84, 5.65], [1.25, 4.09, 1.37], [1.37, 9.29, 1.18], [3.78, 6.93, 2.99], [2.12, 1.44, 6.77], [6.08, 0.85, 1.58], [4.92, 0.74, 7.24], [1.31, 5.61, 3.7], [6.87, 0.23, 9.49], [5.44, 2.21, 9.51], [2.56, 7.59, 5.65], [5.7, 8.88, 3.02], [1.88, 6.49, 8.88], [10.44, 1.76, 1.15], [7.55, 6.8, 6.9], [6.43, 3.61, 2.69], [0.51, 8.74, 9.44], [9.6, 8.47, 6.85], [8.27, 7.35, 4.42], [4.72, 9.5, 9.24], [0.29, 6.46, 0.23], [5.84, 8.72, 7.1], [0.25, 2.2, 3.67], [6.42, 1.15, 4.44], [4.71, 6.28, 7.51], [9.02, 0.54, 4.84], [3.42, 3.53, 8.03], [10.62, 6.12, 5.97], [9.96, 6.83, 8.78], [8.31, 2.47, 8.5], [2.02, 1.04, 2.27], [7.55, 0.79, 6.89], [7.57, 4.86, 9.42], [9.19, 4.74, 7.43], [3.25, 3.57, 10.52], [10.65, 8.02, 2.9], [2.9, 5.96, 0.54], [6.7, 9.2, 0.52], [2.41, 9.17, 3.55], [3.72, 10.12, 5.57], [2.65, 0.97, 9.68], [8.51, 2.04, 2.85], [2.59, 9.77, 7.78], [10.67, 10.57, 2.84], [3.11, 5.1, 5.69], [3.52, 2.54, 5.09], [6.19, 6.17, 2.78]], "Si": [[10.71, 9.25, 1.86], [5.25, 7.38, 3.33], [2.42, 9.17, 5.16], [8.8, 4.02, 8.86], [2.78, 4.4, 0.93], [0.52, 7.07, 9.53], [0.42, 1.2, 2.42], [7.48, 0.31, 5.3], [9.06, 2.62, 1.41]], "Y": [[2.66, 9.8, 9.99], [3.74, 5.47, 9.32], [9.72, 9.08, 4.78], [1.82, 7.04, 2.2], [2.07, 3.55, 3.68], [8.35, 5.66, 3.1]]}}, "density": {"method": "The volume that VASP's r²SCAN+rVV10 gave after the learned potential's quench.", "known_error": "It was 4% from the measured density (root mean square) in 45 oxide glasses and dense films.", "g_per_cm3": 3.18}, "thermal_conductivity": {"method": "Calculated by the harmonic theory of Allen and Feldman, in r²SCAN+rVV10 without spin, by our plane-wave PAW DFT code. That relaxed the cell's atoms again at its volume, to 0.003 eV/Å, and found its force constants by perturbation theory, at 500 eV and Γ. They were interpolated to 4×4×4 wavevectors, with the long-ranged forces of the Born charges. A mode's diffusivity sums its couplings to the others by the heat flux, and we gave that sum's delta function a Gaussian's standard deviation of 1.4 meV, which is four spacings of the lower half of the modes. The modes have Bose–Einstein statistics, and the structure is frozen at every temperature. Anharmonicity, the long free paths of sound waves, any electrons' heat and a film's interfaces are left out.", "known_error": "It usually reads low, and it failed its check on films. For about 55 bulk oxide glasses at room temperature, it gave a median 0.8 of the measured value, and 0.65 to 1.1 for eight in ten. About a quarter of those were measured as diffusivities, which we multiplied by our own heat capacities. For 19 oxide and nitride films the median was 0.8 too, but that range was 0.5 to 1.6, and it predicted the changes between one laboratory's films no better than assuming none. In–Zn and In–Ga–Zn oxides read 0.45 to 0.75, and no oxide of Hf or Zr could be checked. Other temperatures are nearly unchecked, and the cold values can be much lower still, as Si₃N₄'s was at 100 K.", "at_300_k_w_per_m_k": 1.05, "along_x_y_and_z_at_300_k_w_per_m_k": [1.01, 1.09, 1.05], "by_temperature_w_per_m_k": {"100 K": 0.471, "150 K": 0.687, "200 K": 0.847, "250 K": 0.963, "300 K": 1.05, "400 K": 1.16, "500 K": 1.23, "600 K": 1.27}}, "dielectric_response": {"method": "Perturbation theory in r²SCAN+rVV10 by our DFT code, on a shifted 2×2×2 mesh, with the ions' part from the harmonic modes at Γ. One soft mode can dominate that part in a cell.", "known_error": "These weren't themselves checked against measurements. In 356 oxide cells both constants were a median 2% above those of a method in VASP, whose static constant erred by about 25% against measured oxides. That one was 1.6 to 1.8 times too high for five of nine films with much La or Zr, and only 0.4 to 0.6 of the four highest measured constants, those of Nb₂O₅, SrTa₂O₆, LaLuO₃ and a bismuth borate.", "electronic_dielectric_constant": 2.75, "static_dielectric_constant": 8.55, "mean_born_charges_e": {"Al": 2.72, "O": -1.82, "Si": 3.1, "Y": 3.58}}, "run_times": ["r²SCAN+rVV10 relaxation, perturbation theory with a field and Allen–Feldman sums in our DFT code (102 atoms): 385 s on 16 vCPUs (AMD EPYC)."]}